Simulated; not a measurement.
{"formula": "Zr3Sn4Sb2", "space_group": "C2", "property": "Mössbauer parameters", "of": {"nucleus": "121Sb"}, "method": {"name": "r²SCAN", "program": "dft", "known_error": "In our tests its isomer shifts missed 16 measured ones by 0.5 mm/s on average, and its quadrupole couplings missed 83 measured ones of various elements, three of them Sb's, by 10% in the median."}, "notes": ["The parameters are for atoms at rest. Velocities are for the γ ray of 37.13 keV. The coupling is eQVzz, for the ground level's tabulated quadrupole moment Q of −543 mb (Stone, IAEA, INDC(NDS)-0833, 2021).", "The isomer shift is against InSb, from the density at the nucleus by a straight line that is fitted to the measured shifts of 16 sites. In our tests that line put InSb itself at +0.47 mm/s, and not at zero. How well it ranks similar crystals hasn't been tested.", "Spin–orbit coupling is left out, which can move the gradients at and beside Sn and Sb. In our tests it moved some heavy elements' by next to nothing, and Bi's in Bi₂Se₃ by over half.", "Where the asymmetry is near 1, the signs and Vzz's axis say little."], "structure": {"cell": {"a": 5.56, "b": 9.654, "c": 7.633, "beta": 90.4}, "sites": [["Zr", "2a", 0, 0, 0], ["Zr", "4c", 0.2428, 0.2418, 0.6623], ["Sn", "2a", 0, 0.331, 0], ["Sn", "2a", 0, 0.6678, 0], ["Sn", "4c", 0.2458, 0.9086, 0.6695], ["Sb", "4c", 0.2454, 0.5751, 0.6673]], "relaxed_in": "r²SCAN", "starting_structure": "a calculated one from the Materials Project"}, "values": {"sites": {"Sb": {"isomer_shift_mm_per_s": -0.14, "quadrupole_coupling_mm_per_s": 6.53, "Vzz_1e21_V_per_m2": 14.9, "asymmetry": 0.98}}}, "ground_state": {"method": "r²SCAN", "program": "dft", "energy_above_hull_meV_per_atom": 20, "magnetic_order": "none"}, "notes_on_the_results": {"notes": ["At Sb the asymmetry is so near 1 that the quadrupole coupling and Vzz have no sign.", "By Löwdin's projections, Sb's valence shell holds 1.58 s and 3.37 p electrons, of which the p orbital along the axis of Vzz holds 1.20 electrons, and the two across it 1.08 each on average. These counts move charge from anions to cations, so they compare only between sites with like neighbours, and to about 0.03 electron. In our tests an imbalance of under 0.2 electron followed the gradient poorly. In a few test crystals an s electron was worth about −19 mm/s of shift, and a p electron +1."]}, "run_times": {"this_property": ["r²SCAN single point with electric field gradients, 2 runs (9 atoms): 28 s (1,008 k-points) and 47 s (1,920 k-points) on 16 vCPUs (AMD EPYC).", "r²SCAN single point (9 atoms, 486 k-points): 25 s on 16 vCPUs (AMD EPYC).", "Together these used 27 vCPU-minutes."]}}